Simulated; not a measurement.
{"formula": "Sr2Pd5Zn4", "space_group": "Fmmm", "property": "plasma frequency and Fermi velocity", "method": {"name": "r²SCAN", "program": "The DFT code and BoltzTraP2 26.3.1", "known_error": "In our tests on 28 metals, its plasma frequencies missed the measured ones by 13% in the median and were mostly too high, most of all in the magnets Fe and FeSn, at 1.7 and 2.6 times the measured."}, "notes": ["BoltzTraP2 interpolated the bands from 1197 irreducible k-points. The sums over the Fermi surface are at 300 K, without spin–orbit coupling. The plasma frequency is Drude's, unscreened. All electrons are taken to have one mean free path λ, which isn't calculated. Correlations that make electrons heavier are left out."], "structure": {"cell": {"a": 5.759, "b": 9.778, "c": 15.22}, "sites": [["Sr", "8i", 0, 0, 0.3673], ["Pd", "4a", 0, 0, 0], ["Pd", "8e", 0.25, 0.25, 0], ["Pd", "8f", 0.25, 0.25, 0.25], ["Zn", "16m", 0, 0.1611, 0.1283]], "relaxed_in": "r²SCAN", "starting_structure": "a calculated one from the Alexandria database"}, "values": {"plasma_frequency_eV": 4.42, "rms_fermi_velocity_1e5_m_per_s": 6.48, "resistivity_times_mean_free_path_1e-16_ohm_m2": 17.9, "lowest_plasma_frequency_eV": 3.34, "highest_plasma_frequency_eV": 6.01, "resistivity_times_mean_free_path_along_best_axis_1e-16_ohm_m2": 11.0, "resistivity_times_mean_free_path_along_worst_axis_1e-16_ohm_m2": 27.9}, "ground_state": {"method": "r²SCAN", "program": "dft", "energy_above_hull_meV_per_atom": 34, "magnetic_order": "none"}, "notes_on_the_results": {"notes": ["The plasma frequency is 6.01 eV along c, 3.36 along a and 3.34 along b, with a root mean square of 4.42. On their own k-mesh, these sums have 0.35 states per eV and atom at the Fermi level.", "The resistivity times λ is 11.0 × 10⁻¹⁶ Ω m² along c, 24.7 along b and 27.9 along a, with a harmonic mean of 17.9."]}, "run_times": {"this_property": ["r²SCAN single point with band energies, 7 runs (11 atoms, 245 k-points): from 10 s (bands at 72 k-points) to 49 s (bands at 1,197 k-points) on 16 vCPUs (AMD EPYC), summing to 3.1 min.", "BoltzTraP2, band interpolation and Boltzmann transport, 4 runs (11 atoms, 4 bands): from 4 s (72 irreducible k-points) to 10 s (1,197 irreducible k-points) on 4 vCPUs (AMD EPYC), summing to 26 s.", "Together these used 51 vCPU-minutes."]}}